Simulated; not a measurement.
{"formula": "C13H13N3O", "space_group": "Pc", "property": "effective masses", "method": {"name": "r²SCAN+rVV10 without spin–orbit coupling or phonons, as the bare bands' conductivity masses, averaged over each edge's carriers at 300 K", "program": "The DFT code and BoltzTraP2 26.3.1"}, "notes": ["A carrier's mass is the harmonic mean over directions.", "The distance to the next band is the least at one k-point, among the states within 0.1 eV of the edge.", "A density-of-states mass gives the effective density of states at 300 K, and can lie under the conductivity mass where a band isn't parabolic.", "Values are capped at 50 mₑ. A heavier mass is only rough, and the interpolation's noise can make it far too light.", "Coordinates of k are in the reciprocal axes of the conventional cell.", "The remaining notes are on the crystal's structure and ground state.", "In a crystal of molecules, the gap in r²SCAN+rVV10 was typically 35 to 45% narrower than by G₀W₀ in our tests."], "values": {"electron_mass_mₑ": 9.1, "electron_masses_by_direction_mₑ": {"at 18° from the normal to the ab plane": 5.0, "at 18° from a": 8.8, "along b": "over 50"}, "electron_density_of_states_mass_mₑ": 11, "effective_density_of_conduction_states_at_300_K_per_cm3": 9.5e+20, "conduction_bottom_at": "zone-boundary point k = (0.5, 0.5, 0)", "distance_to_the_next_conduction_band_eV": 0.0, "hole_mass_mₑ": 22, "hole_masses_by_direction_mₑ": {"at 7° from a": 11, "along b": 30, "at 7° from the normal to the ab plane": "over 50"}, "hole_density_of_states_mass_mₑ": 19, "effective_density_of_valence_states_at_300_K_per_cm3": 2.1e+21, "valence_top_at": "zone-boundary point k = (0.5, 0.5, 0)", "distance_to_the_next_valence_band_eV": 0.0}, "structure": {"cell": {"a": 6.465, "b": 7.986, "c": 12.309, "beta": 120.84}, "sites": [["C", "2a", 0, 0.0177, 0], ["C", "2a", 0.007, 0.476, 0.5282], ["C", "2a", 0.0101, 0.4129, 0.4233], ["C", "2a", 0.209, 0.3302, 0.4342], ["C", "2a", 0.2123, 0.4518, 0.6469], ["C", "2a", 0.2258, 0.9121, 0.5829], ["C", "2a", 0.2522, 0.1725, 0.9043], ["C", "2a", 0.3527, 0.1651, 0.0346], ["C", "2a", 0.4132, 0.3065, 0.554], ["C", "2a", 0.4118, 0.3683, 0.66], ["C", "2a", 0.6681, 0.1489, 0.4914], ["C", "2a", 0.7917, 0.433, 0.0141], ["C", "2a", 0.9101, 0.0334, 0.8699], ["H", "2a", 0.2055, 0.2796, 0.3519], ["H", "2a", 0.2163, 0.5013, 0.2308], ["H", "2a", 0.2999, 0.0822, 0.1844], ["H", "2a", 0.3454, 0.2312, 0.8621], ["H", "2a", 0.5274, 0.2205, 0.0975], ["H", "2a", 0.5688, 0.3485, 0.7533], ["H", "2a", 0.6238, 0.4929, 0.9436], ["H", "2a", 0.7517, 0.2077, 0.6693], ["H", "2a", 0.7351, 0.0167, 0.302], ["H", "2a", 0.7876, 0.3031, 0.9848], ["H", "2a", 0.7945, 0.4307, 0.1035], ["H", "2a", 0.8503, 0.426, 0.33], ["H", "2a", 0.9674, 0.0614, 0.6496], ["O", "2a", 0.5409, 0.1615, 0.3762], ["N", "2a", 0.0347, 0.1089, 0.8244], ["N", "2a", 0.6196, 0.2211, 0.5768], ["N", "2a", 0.8799, 0.0587, 0.5527]], "relaxed_in": "r²SCAN+rVV10", "starting_structure": "a measured one from the Crystallography Open Database"}, "ground_state": {"method": "r²SCAN+rVV10", "program": "dft", "energy_above_hull_meV_per_atom": 159, "magnetic_order": "none"}, "notes_on_the_results": {"notes": ["Electrons, whose edge lies at the zone-boundary point k = (0.5, 0.5, 0): 5.00 mₑ at 18° from the normal to the ab plane, 8.85 at 18° from a and 61 along b, with a harmonic mean of 9.10. Their density-of-states mass, with all bands and valleys, is 11.3 mₑ. At the edge's own wavevector, the next band lies 0.19 eV higher. Among the states within 0.1 eV of the edge, that vertical distance falls to zero.", "Holes, whose edge lies at the zone-boundary point k = (0.5, 0.5, 0): 10.6 mₑ at 7° from a, 29.7 along b and 96 at 7° from the normal to the ab plane, with a harmonic mean of 21.6. Their density-of-states mass, with all bands and valleys, is 19.0 mₑ. At the edge's own wavevector, the next band lies 0.04 eV lower. Among the states within 0.1 eV of the edge, that vertical distance falls to zero.", "The remaining notes are on the crystal's structure and ground state.", "Its volume ends 6% smaller than in the measured structure from which it began. The calculation leaves out thermal and zero-point expansion."], "on_the_method": {"known_error": "We have no test on crystals of molecules or on bands as narrow as its electrons' and holes', whose masses depend strongly on the functional, and whose real carriers often hop as small polarons."}}, "run_times": {"this_property": ["r²SCAN+rVV10 single point with band energies, 6 runs (60 atoms, 24 k-points): from 8 s (bands at 1 k-point) to 2.3 min (bands at 320 k-points) on 16 vCPUs, summing to 6.9 min.", "BoltzTraP2, band interpolation and Boltzmann transport (60 atoms, 5 bands, 349 irreducible k-points): 4 s on 4 vCPUs (AMD EPYC).", "Together these used 1.9 vCPU-hours."]}}